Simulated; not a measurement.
{"formula": "Sr4PtAg3", "space_group": "Pmm2", "property": "optical response and colour of a metal", "method": {"name": "r²SCAN", "program": "dft", "known_error": "In our tests on 21 metals, its reflectance near 633 nm missed the measured one by 4 percentage points in the median, but by 19 to 28 in copper, TiN and AuAl₂, and in an earlier test by 38 in VN."}, "notes": ["The spectrum is that of independent particles, without local fields or spin–orbit coupling. The free electrons' damping isn't calculated, but taken as 0.1 eV. The transitions between bands are smeared by 0.1 eV, and their lifetimes, which would smooth peaks and dips, are left out.", "A reflectance is a flat surface's at normal incidence, and the colour is that of its mirror reflection in daylight. They and ε are means over polarisations. The film is free-standing and has that mean ε, and the sunlight is AM1.5G. The sphere is far smaller than the wavelength, and a value for a range is a mean over photon energy.", "r²SCAN puts the filled d bands of Ag too high, so any transitions from them begin too low, in a true metal by some tenths of an eV.", "The lowest plasmon is taken as the first energy at which ε₁ rises through zero with an ε₂ under 2, or under 5 if that zero is sharp. The strongest peak of energy loss can lie far higher."], "structure": {"cell": {"a": 4.368, "b": 4.704, "c": 11.719}, "sites": [["Sr", "1a", 0, 0, 0], ["Sr", "1b", 0, 0.5, 0.2981], ["Sr", "1c", 0.5, 0, 0.5313], ["Sr", "1d", 0.5, 0.5, 0.7925], ["Pt", "1a", 0, 0, 0.7296], ["Ag", "1b", 0, 0.5, 0.5896], ["Ag", "1c", 0.5, 0, 0.2216], ["Ag", "1d", 0.5, 0.5, 0.0848]], "relaxed_in": "r²SCAN", "starting_structure": "a calculated one from the Alexandria database"}, "values": {"unscreened_plasma_energy_of_free_electrons_eV": 3.77, "least_unscreened_plasma_energy_over_polarisations_eV": 2.94, "polarisation_of_plasmon_and_onset": "along b", "lowest_plasmon_eV": 6.18, "interband_onset_eV": null, "reflectance_percent": {"450 nm": 50, "550 nm": 51, "633 nm": 55, "650 nm": 55}, "permittivity_at_633_nm": {"ε1": -4.7, "ε2": 11}, "interband_ε2": {"0.5 eV": 29, "0.75 eV": 22, "1 eV": 18, "1.25 eV": 15, "1.5 eV": 14, "2 eV": 11, "3 eV": 5.7, "5 eV": 2.8}, "plasmonic_quality_−ε1/ε2_at_633_nm": 0.41, "colour_CIELAB": {"L*": 77, "a*": 1, "b*": 2, "C*": 2}, "sunlight_absorbed_by_an_opaque_piece_percent": 43, "daylight_through_a_10_nm_film_percent": 41, "width_of_hyperbolic_range_eV": 0.0, "absorption_of_a_small_sphere_in_water_um2_per_um3": {"400 to 700 nm": 33, "700 to 1350 nm": 9.2}, "mean_interband_ε2_from_800_to_2500_nm": 19}, "ground_state": {"method": "r²SCAN", "program": "dft", "energy_above_hull_meV_per_atom": 9, "magnetic_order": "none"}, "notes_on_the_results": {"notes": ["The free electrons' plasma energy is 3.77 eV (3.5 along a, 4.7 along b and 2.9 along c). The plasmon is given for light polarised along b, where the crystal conducts best. With the transitions between bands, the lowest plasmon lies at 6.18 eV, where that polarisation's ε₁ rises through zero and ε₂, with the free electrons' part, is 1.7. By axis, the lowest plasmons are: none under 8 eV (a zero at 1.55 eV is too damped) along a, 6.18 eV along b and 7.67 eV (a zero at 6.45 eV is too damped) along c.", "For light polarised along b, the ε₂ of the transitions between bands is already over 1 at 0.3 eV, the lowest energy that is looked at, so no onset is given. A clear window, in which it stays under 1 just above the plasmon, is looked for only where the plasmon lies under 5 eV.", "At 633 nm, by axis, ε is −3.0 + 9.5i along a, −7.1 + 10i along b and −3.9 + 14i along c. Depending on the polarisation, it reflects 49% along a, 61% along b and 54% along c, a contrast of 12 points.", "Between 0.5 and 5 eV, a small sphere of it in water absorbs with its most prominent peak at 4.32 eV, where its cross-section for each volume is 86 μm² per μm³ and ε is −1.7 + 3.9i for the polarisation that absorbs most. The sphere's plasmon needs ε₁ near −3.5 and a small ε₂.", "From 4.51 eV to 6.44 eV, ε₁ is negative for one polarisation and positive for another, and that is the widest of several such stretches. But to count as hyperbolic it has to be larger in size than ε₂ in both, and no such range is 0.05 eV wide. Within that stretch it comes nearest at 5.55 eV, where ε is 0.87 + 3.5i along a, −0.59 + 2.3i along b and −0.19 + 2.8i along c."]}, "run_times": {"this_property": ["r²SCAN single point with independent-particle optics (8 atoms, 240 k-points, 120-point k-mesh for the optics, 150 bands, k·p interpolation between the k-points): 2.0 min on 4 vCPUs (AMD EPYC)."]}}